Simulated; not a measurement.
{"formula": "K2Mn3Br2Cl6", "space_group": "R-3m", "property": "refractive index and optical absorption", "method": {"name": "r²SCAN+U+rVV10 by independent particles, moved to HSE06's gap, without excitons, local fields, phonons or spin–orbit coupling", "program": "dft", "known_error": "We have no test on magnets, and in our tests on 54 other crystals with direct gaps over 1.2 eV, it missed the refractive index measured below the gap by 3% on average."}, "notes": ["In a magnet one shift for all transitions is crude, and those within an ion's own shell, which colour many such crystals, are missing.", "The onsets share the error of HSE06's gap. We have no test on such salts of divalent manganese, and in our tests on ten ionic halides without moments, to which it gave 4 to 6 eV, HSE06 was 1.1 to 2.6 eV narrower than the measured band gap.", "The remaining notes are on the crystal's structure and ground state.", "In our tests on five chlorides and bromides, the gap in r²SCAN with a U was up to 1.5 eV too narrow.", "r²SCAN+U+rVV10 can choose the wrong magnetic order, or give one to a crystal that really has none."], "caution": "The crystal's structure or ground state is in some doubt; see the notes after the results.", "values": {"refractive_index_at_long_wavelengths": 1.73, "electronic_permittivity": 2.99, "refractive_index_at_589_nm": 1.76, "refractive_index_at_589_nm_by_polarisation": {"across c": 1.76, "along c": 1.75}, "birefringence_at_long_wavelengths": 0.01, "birefringence_at_589_nm": 0.011, "abbe_number": 38, "onset_of_direct_absorption_at_1_per_μm_eV": 5.56, "onset_above_band_gap_eV": 0.79, "onset_of_direct_absorption_at_10_per_μm_eV": 6.17, "direct_absorption_at_589_nm_per_μm": 0, "efficiency_of_an_ideal_solar_cell_0.5_μm_thick_by_direct_absorption_percent": 0.0}, "structure": {"cell": {"a": 7.633, "c": 21.09}, "sites": [["K", "6c", 0, 0, 0.3426], ["Mn", "9d", 0.5, 0, 0.5], ["Br", "6c", 0, 0, 0.0898], ["Cl", "18h", 0.1557, 0.8443, 0.2315]], "relaxed_in": "r²SCAN+U+rVV10 (U = 1.7 eV on Mn)", "starting_structure": "a calculated one, made by putting other elements into a structure from the Materials Project or the Crystallography Open Database and relaxing it with the learned potential PET-OMat"}, "ground_state": {"method": "r²SCAN+U+rVV10", "program": "dft", "energy_above_hull_meV_per_atom": 22, "magnetic_order": "antiferromagnetic", "kind_of_order_is_decided_in_this_method": false}, "notes_on_the_results": {"notes": ["Every transition is moved up by 0.69 eV, which makes the least direct gap 4.77 eV, as in HSE06. That is also its band gap.", "The transition across r²SCAN+U+rVV10's least direct gap is forbidden or nearly so: its Kane energy 2|p|²/m is under 0.01 eV. The first transition at that point whose mean Kane energy is 1 eV or more lies 1.09 eV higher.", "Direct absorption that is under 1 per μm, but can still matter in a thick piece, begins at the least direct gap of 4.77 eV.", "Some polarisation reaches 1 per μm at 5.32 eV, and at 5.68 eV all of them do, a spread of 0.36 eV. By axis, it is first reached at 5.68 eV across c and 5.32 eV along c. In between, the strongest absorption falls back to 1.3 per μm, at 5.49 eV.", "Up to 12 eV, the mean ε₂, smoothed by 0.1 eV, has peaks of 3.4 at 7.2 eV, 3.7 at 9.5 eV and 3.7 at 10.5 eV.", "The remaining notes are on the crystal's structure and ground state.", "The magnetic order is undecided, since the lowest states are too close to rank with confidence.", "The gap depends on the order: in r²SCAN+U+rVV10 and on the same k-points, another state, with a net moment of 15.0 μB per formula unit, has a gap that is 0.05 eV narrower."]}, "run_times": {"this_property": ["HSE06 single point with band energies (26 atoms, 16 k-points, bands at 2 k-points, spin-polarised): 96 s on 32 vCPUs (Intel Xeon).", "r²SCAN+U+rVV10 single point with independent-particle optics (26 atoms, 64 k-points, 276 bands, k·p interpolation between the k-points, spin-polarised): 2.4 min on 16 vCPUs (Intel Xeon).", "r²SCAN+U+rVV10 single point with independent-particle optics (26 atoms, 64 k-points, 1 k-point for the optics, 92 empty bands, spin-polarised): 1.9 min on 16 vCPUs (Intel Xeon).", "Together these used 2.0 vCPU-hours."]}}